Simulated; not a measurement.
{"formula": "Pt5Ag", "space_group": "P4/mmm", "property": "orbital make-up of the electronic states", "method": {"name": "r²SCAN, with Löwdin's projections of the states", "program": "our DFT code", "known_error": "In our tests on 61 crystals, our DFT code and VASP agreed within 0.05 eV on a centre and 1 point on a share nine times in ten, but another choice of orbitals often changes a share by 10 to 60% of itself, and typically moves a centre by 0.1 eV, or by 0.3 for an early metal's d and 0.7 for a metal's p."}, "notes": ["Our DFT code projects the states on free atoms' orbitals, made orthogonal by Löwdin's method, and our own script averages over energy, so counts and shares are approximate.", "The values leave out spin–orbit coupling."], "caution": "Some of these results are doubtful; see the notes after them.", "values": {"filled_shells": null, "shares_at_the_fermi_level_percent": null}, "structure": {"cell": {"a": 2.78, "c": 12.099}, "sites": [["Pt", "1a", 0, 0, 0], ["Pt", "2g", 0, 0, 0.3255], ["Pt", "2h", 0.5, 0.5, 0.1626], ["Ag", "1d", 0.5, 0.5, 0.5]], "relaxed_in": "r²SCAN", "starting_structure": "a calculated one from the Alexandria database"}, "ground_state": {"method": "r²SCAN", "program": "our DFT code", "energy_above_hull_meV_per_atom": 32, "magnetic_order": "ferromagnetic", "kind_of_order_is_decided_in_this_method": false}, "notes_on_the_results": {"notes": ["A run for this analysis departs from the ground state's: a moment differs by 0.18 μB. So one of the two isn't converged, or they are in different states. For that reason its figures, which follow, don't count as the crystal's values. Filled states per atom, of the shells that this analysis covers, with their centre, and in brackets their mean energies around the 10% and the 90% mark: Pt 5d, 9.0 electrons at −3.24 eV (−6.05 to −0.62); Ag 4d, 9.8 electrons at −4.32 eV (−5.83 to −2.27). Energies are from the Fermi level, and states are counted down to −12 eV. A shell may have gaps between its marks, and a little weight in a distant band can pull either one far out.", "A run for this analysis departs from the ground state's: a moment differs by 0.18 μB. So one of the two isn't converged, or they are in different states. For that reason its figures, which follow, don't count as the crystal's values. States at the Fermi level, per eV and per atom of each element: Pt 5d 1.504 and Ag 4d 0.145. So the states there are 92% Pt 5d, 2% Ag 4d and 6% in other orbitals. All the states, of both spins, per eV and atom: 1.356 at the Fermi level. Below it they average 1.334 over 0.3 eV and 1.268 over 1.5 eV, and above it 1.010 and 0.488. Within 1.5 eV of the Fermi level, and averaged over about 0.1 eV, that density is highest (1.43) at −0.25 eV. It is lowest (0.26) at the upper end of that range.", "The remaining notes are on the crystal's structure and ground state.", "The magnetic order is undecided, since the lowest states are too close to rank with confidence. DFT often gives a metal weak moments that the real one lacks, so this one's may not be real.", "The moments vanish in a run with spin–orbit coupling, so the magnetic order that is given may exist only without it."]}, "run_times": {"this_property": ["Our DFT code, r²SCAN single point with density of states, 3 runs (6 atoms, 3,456-point k-mesh for the density of states, spin-polarised): from 24 s (507 k-points) to 75 s (1,805 k-points) on 16 vCPUs (AMD EPYC), summing to 2.7 min."]}}